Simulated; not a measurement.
{"fragment": "AlH(CH3)2", "formula": "AlC2H7", "covered_by": "Ni*, 21 in the cell, or 22.4 a nm²", "face": "NiAl(110)", "about": "Part of a network of reactions for the thermal atomic layer deposition of NiAl on itself. The slab was cut from the crystal at rev-vdW-DF2's lattice (a = 2.881 Å), and is 6.2 Å thick, with its lowest 50% of atoms held and Al and Ni outermost. In rev-vdW-DF2 it had the lowest surface energy of 8 endings of 5 low-index faces that aren't polar, each in its smallest cell, at chemical potentials midway between those of the film's equilibria with its two neighbouring solids. In rev-vdW-DF2's tests of this slab with Cl, CO and an adatom, a finer k-mesh than the energies' moved an energy of adsorption by up to 0.02 eV (1.2%), a wider cell (where the site was the same) by 0.01 eV (1.1%), and more held layers by 0.04 eV (2.9%), where the percentages are of those energies' mean size.", "method": "Plane-wave PAW DFT in our DFT code. rev-vdW-DF2 made the structures and vibrations, from starts that learned potentials proposed, and r²SCAN+rVV10, optB88-vdW and RPBE are single points on those structures. optB88-vdW is close kin to rev-vdW-DF2, so their agreement shows little. RPBE has no dispersion, so it binds large fragments too weakly, to the slab and to each other. A star marks what is adsorbed. Energies are electronic, with no zero-point energy unless they say so. PET-MAD ran with D3 dispersion. The slab is Al32Ni32, with its lowest 32 atoms held, in a cell of 0.94 nm² by 25 Å, with a dipole correction. Its k-mesh is 2×2 shifted for structures and 3×3 for energies, which are extrapolated from a Gaussian smearing of 0.2 eV. Each energy had a search for lower electronic states. rev-vdW-DF2's also tested for a magnet, and the other methods have spin only where it found one. In a bond or a structure the slab's atoms are marked (s) and the layer's (l), and z is from the slab's highest atom under the layer alone. Atoms count as bonded within 1.22 times the sum of their covalent radii plus 0.1 Å, and hollows of different stacking aren't told apart. Wavenumbers are with the slab held still, so by the reduced mass the stretch of a bond to one of its atoms is too low, by up to about half where that atom is much the lighter. The layer is held still too, so the stretch of a heavy atom's bond to one of its light atoms can be several times too low. The layer serves as the surface. Its atoms stay near their places in the lowest arrangement found in which all touch the slab, and none of the slab's moves by over about 1.8 Å. Each energy is taken against that layer alone. Whatever the equation names is added to the whole layer. Whether such a layer would form, or last at a process's temperature, isn't tested here.", "the_layer_alone_in_rev-vdW-DF2": {"copies_by_their_bonds": {"Ni to 1 Al and 1 Ni": 8, "Ni to 2 Al and 1 Ni": 6, "Ni to 1 Al": 4, "Ni to 2 Al and 2 Ni": 2, "Ni to 1 Ni": 1}, "contacts_of_bonding_length_between_copies": {"Ni–Ni": 63}}, "known_errors": ["Against 9 binding energies of H, O and small molecules on Ru, Rh and Ir, derived from measurements, the mean absolute error was 0.33 eV (29% of the mean size) in rev-vdW-DF2, 0.49 (43%) in r²SCAN+rVV10, 0.33 (29%) in optB88-vdW and 0.29 (25%) in RPBE. In rev-vdW-DF2, all of them were too strong. RPBE's error is mostly that of NH₃ and two alkanes, which it binds too weakly or not at all. In rev-vdW-DF2, 7 differences between them of over 0.2 eV (0.61 on average) were 25% off, and 100% had the right sign. So rev-vdW-DF2 missed our pass mark (0.2 eV and 25%, with differences under 50% off and 85% right in sign). Trends between faces are barely tested. No measured case had a halogen, a precursor or a large ligand, or was on Mo or a compound.", "In all 26 whole reactions that were checked against tabulated enthalpies (of metal halides, carbonyls and RuO₄), all four methods put the way from the gaseous precursor to the film too far uphill, by a mean 1.6 to 1.9 eV a molecule (47% to 57% of the mean size). Their spread doesn't show this error, and how it's shared among the steps is unknown.", "That check is of clean faces. Among spectators only two values were checked, water's binding among O on Ru and CO's barrier to burning among O on Rh (with 0.44 of a layer, against the measured 0.5), and the mean absolute error was 0.18 eV (20% of the mean size) in rev-vdW-DF2, 0.33 (37%) in r²SCAN+rVV10, 0.18 (21%) in optB88-vdW and 0.27 (30%) in RPBE. These are too few for a pass.", "A lower arrangement may exist. A fragment that is no step's reactant has seldom had such a start.", "Of 161 random states and tops on covered faces, a search twice as long from another seed found one lower by over 0.1 eV for 29 (18%), by 1.12 eV at most, and only a higher one for 25. It found one for 1 of the 2 that had none.", "In 14 random cases with no spin in the narrower cells, VASP's r²SCAN+rVV10 gave the saddles' heights over their two ends within 0.008 eV of this program's on average (1.0% of their mean size), and 0.04 eV at worst."], "search": "The learned potential PET-MAD relaxed 112 starts, and then 64 changes to the lowest. The starts brought the free molecule down onto the layer, and as that could bond its centre to the surface, 48 more were docked. Another learned potential relaxed the lowest again, with more starts. DFT relaxed 5 of the proposed structures.", "reaction": "AlH(CH3)2(g) → AlH(CH3)2*", "its_energy_eV": {"covered": {"rev-vdW-DF2": -2.73, "r²SCAN+rVV10": -3.09, "optB88-vdW": -2.85, "RPBE": -2.56, "range": "0.53 eV, 19% of their mean size (0.36 eV without RPBE)", "signs": "agree"}, "clean": {"rev-vdW-DF2": -1.78, "r²SCAN+rVV10": -2.09, "optB88-vdW": -1.72, "RPBE": -1.06}}, "rise_from_the_clean_face_eV": {"rev-vdW-DF2": -0.95, "r²SCAN+rVV10": -1.01, "optB88-vdW": -1.12, "RPBE": -1.49, "range": "0.54 eV, 47% of their mean size (0.17 eV without RPBE)", "signs": "agree"}, "in_rev-vdW-DF2": {"bonded": "Al to 6 Ni; C to 1 Ni (×2); H to 1 Ni", "bonded_on_the_clean_face": "Al to 2 Al and 2 Ni; H to 1 Ni", "bonds_to_the_slab_Å": {"Al1–Ni(l)": [2.44, 2.46, 2.52, 2.52, 2.62, 2.71], "C2–Ni(l)": [2.09], "C6–Ni(l)": [2.0], "H10–Ni(l)": [1.56]}, "own_bonds_Å": {"Al1–C2": 2.09, "Al1–C6": 2.23, "Al1–H10": 1.83}, "bader_charge_e": 0.51, "bader_charges_e": {"Al1": 2.08, "C2": -0.68, "C6": -0.55}, "work_function_eV": {"the_layer_alone": 5.3, "with_it": 4.51}, "moment_of_the_cell_μB": {"the_layer_alone": 1.29, "with_it": 6.25}, "wavenumbers_cm-1": "67 110 135 146 190 199 223 262 301 422 464 473 527 603 635 648 980 1172 1211 1311 1350 1387 1393 1601 2678 2848 2932 2940 3008 3014", "structure_Å": "Al1 0.00 0.00 3.56; C2 -1.06 -1.33 4.78; H3 -1.42 -2.39 4.70; H4 -1.98 -0.76 4.95; H5 -0.43 -1.31 5.69; C6 -0.69 1.88 4.52; H7 -0.29 2.91 4.59; H8 -0.07 1.32 5.25; H9 -1.73 1.85 4.89; H10 1.59 -0.02 4.45; Ni(l) -0.85 2.14 2.55; Ni(l) 0.77 0.93 1.44; Ni(l) 1.14 -1.36 1.50; Ni(l) 2.41 -0.20 3.14; Ni(l) -1.34 -0.87 1.48; Ni(l) -0.56 -2.41 3.06"}, "doubts": ["Some of these results are doubtful; see the notes after them."], "notes_on_the_results": {"doubts": ["AlH(CH3)2* moves distant atoms of the slab or the layer by up to 0.41 Å, so its energy may include a change of the face itself.", "AlH(CH3)2* has a moment in r²SCAN+rVV10 that differs from rev-vdW-DF2's by over 2 μB, so that energy may include the slab's own magnetism.", "AlH(CH3)2* had the program's warning on its electronic state: unconfirmed state.", "In rev-vdW-DF2 1 of 5 starts of AlH(CH3)2* didn't stay as they were. The lowest of those became Al(CH3)2* + H*, 0.47 eV below the given state, which may be short-lived.", "On PET-MAD 87 of 112 starts of AlH(CH3)2* broke up, so it may split as it lands. Its state is only the lowest that stayed whole.", "The layer alone has a moment in r²SCAN+rVV10 and RPBE that differs from rev-vdW-DF2's by over 2 μB, so that energy may include the slab's own magnetism.", "The layer alone had the program's warning on its electronic state: unconfirmed state."]}, "run_times": ["a search for a fragment's layers with the learned potential PET-MAD (86 atoms): 1,406 s on 16 vCPUs (AMD EPYC).", "anneals by molecular dynamics, and relaxations with a learned potential, and not DFT (85 atoms): 86 s on one shared H100.", "relaxations with a learned potential, and not DFT, 2 runs (85 to 95 atoms): 1 to 13 s each on one shared H100.", "rev-vdW-DF2 relaxation of a slab in our DFT code, 10 runs (85 to 95 atoms): 115 to 753 s each on 16 vCPUs (AMD EPYC, Intel Xeon).", "rev-vdW-DF2 single point on a slab in our DFT code, with a search for lower electronic states, 4 runs (85 to 95 atoms): 182 to 641 s each on 16 vCPUs (AMD EPYC, Intel Xeon).", "a search for a fragment's poses with the learned potential PET-MAD (95 atoms): 1,289 s on 16 vCPUs (AMD EPYC).", "r²SCAN+rVV10 single point on a slab in our DFT code, with a search for lower electronic states, 2 runs (85 to 95 atoms): 1,061 to 1,963 s each on 16 vCPUs (Intel Xeon).", "optB88-vdW single point on a slab in our DFT code, with a search for lower electronic states, 2 runs (85 to 95 atoms): 643 to 697 s each on 16 vCPUs (AMD EPYC, Intel Xeon).", "RPBE single point on a slab in our DFT code, with a search for lower electronic states, 2 runs (85 to 95 atoms): 251 to 316 s each on 16 vCPUs (AMD EPYC, Intel Xeon).", "rev-vdW-DF2 force constants of an adsorbate by finite differences in our DFT code, 2 runs (95 atoms): 683 to 1,924 s each on 16 vCPUs (AMD EPYC, Intel Xeon)."]}